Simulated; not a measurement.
{"formula": "CaScGa3", "space_group": "Cmcm", "property": "optical response and colour of a metal", "method": {"name": "r²SCAN", "program": "dft", "known_error": "In our tests on 21 metals, its reflectance near 633 nm missed the measured one by 4 percentage points in the median, but by 19 to 28 in copper, TiN and AuAl₂, and in an earlier test by 38 in VN."}, "notes": ["The spectrum is that of independent particles, without local fields or spin–orbit coupling. The free electrons' damping isn't calculated, but taken as 0.1 eV. The transitions between bands are smeared by 0.1 eV, and their lifetimes, which would smooth peaks and dips, are left out.", "A reflectance is a flat surface's at normal incidence, and the colour is that of its mirror reflection in daylight. They and ε are means over polarisations. The film is free-standing and has that mean ε, and the sunlight is AM1.5G. The sphere is far smaller than the wavelength, and a value for a range is a mean over photon energy.", "The lowest plasmon is taken as the first energy at which ε₁ rises through zero with an ε₂ under 2, or under 5 if that zero is sharp. The strongest peak of energy loss can lie far higher. Over 8 eV ε₁ often grazes zero, so the plasmon can be many eV wide, and another zero could have counted. Its energy hasn't been tested against measurement."], "values": {"unscreened_plasma_energy_of_free_electrons_eV": 3.53, "least_unscreened_plasma_energy_over_polarisations_eV": 2.24, "polarisation_of_plasmon_and_onset": "along a", "lowest_plasmon_eV": 13.86, "interband_onset_eV": null, "reflectance_percent": {"450 nm": 43, "550 nm": 47, "633 nm": 50, "650 nm": 52}, "permittivity_at_633_nm": {"ε1": -0.03, "ε2": 16}, "interband_ε2": {"0.5 eV": 45, "0.75 eV": 21, "1 eV": 19, "1.25 eV": 23, "1.5 eV": 22, "2 eV": 16, "3 eV": 12, "5 eV": 8.2}, "plasmonic_quality_−ε1/ε2_at_633_nm": 0.0, "colour_CIELAB": {"L*": 74, "a*": 1, "b*": 4, "C*": 4}, "sunlight_absorbed_by_an_opaque_piece_percent": 45, "daylight_through_a_10_nm_film_percent": 30, "width_of_hyperbolic_range_eV": 0.0, "absorption_of_a_small_sphere_in_water_um2_per_um3": {"400 to 700 nm": 19, "700 to 1350 nm": 6.2}, "mean_interband_ε2_from_800_to_2500_nm": 24}, "structure": {"cell": {"a": 4.013, "b": 25.284, "c": 4.167}, "sites": [["Ca", "4c", 0, 0.0771, 0.25], ["Sc", "4c", 0, 0.7933, 0.25], ["Ga", "4c", 0, 0.3755, 0.25], ["Ga", "4c", 0, 0.4749, 0.25], ["Ga", "4c", 0, 0.6821, 0.25]], "relaxed_in": "r²SCAN", "starting_structure": "a calculated one from the Alexandria database"}, "ground_state": {"method": "r²SCAN", "program": "dft", "energy_above_hull_meV_per_atom": 55, "magnetic_order": "none"}, "notes_on_the_results": {"notes": ["The free electrons' plasma energy is 3.53 eV (4.8 along a, 2.2 along b and 3.0 along c). The plasmon is given for light polarised along a, where the crystal conducts best. That polarisation's ε₁ first rises through zero at 2.07 eV, but with an ε₂ of 6.9 that is too damped to count as a plasmon. The lowest zero that is sharp, or has little loss, is the plasmon at 13.86 eV.", "Up to 8 eV, the mean ε₂ of the transitions between bands has a local peak of 23 at 1.3 eV. For light polarised along a, the ε₂ of the transitions between bands is already over 1 at 0.3 eV, the lowest energy that is looked at, so no onset is given. A clear window, in which it stays under 1 just above the plasmon, is looked for only where the plasmon lies under 5 eV.", "At 633 nm, by axis, ε is −1.7 + 5.9i along a, −1.1 + 21i along b and 2.7 + 23i along c. Depending on the polarisation, it reflects 41% along a, 55% along b and 54% along c, a contrast of 14 points.", "The absorption of a small sphere of it in water has no strong, clear peak between 0.5 and 5 eV, but rises to 60 μm² per μm³ by 5 eV. The sphere's plasmon needs ε₁ near −3.5 and a small ε₂.", "From 0.72 eV to 2.07 eV, ε₁ is negative for one polarisation and positive for another, and that is the widest of several such stretches. But to count as hyperbolic it has to be larger in size than ε₂ in both, and no such range is 0.05 eV wide. Within that stretch it comes nearest at 1.08 eV, where ε is −16 + 13i along a, 14 + 32i along b and 15 + 21i along c."]}, "run_times": {"this_property": ["r²SCAN single point with independent-particle optics (10 atoms, 432 k-points, 143 bands, k·p interpolation between the k-points): 2.9 min on 4 vCPUs (AMD EPYC)."]}}